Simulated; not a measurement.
{"formula": "Ba2SrWO6", "space_group": "R-3", "property": "electronic permittivity and Born charges", "method": {"name": "HSE06 perturbation theory, with the ions held, on the structure from r²SCAN", "program": "dft", "known_error": "In our tests of HSE06 on 19 crystals without moments, the electronic permittivity was typically 2% from the measured one, and at worst 35% too low."}, "notes": ["The indices and the reflectance, at normal incidence, hold well below the gap and above the vibrations, and the polarisability is by Clausius and Mossotti's relation. A single permittivity is a mean over directions, and the single index and the reflectance follow from the mean electronic permittivity. The principal indices are listed lowest first, and the birefringence is their spread.", "Tensors have x along a and y in the plane of a and b, and a Born tensor is that of the atom at its site's listed position, with a row for each direction of the field.", "The structure's stability wasn't tested in HSE06.", "The values leave out spin–orbit coupling.", "The remaining notes are on the crystal's structure and ground state.", "In a wide-gap oxide of Ti, V, Nb, Ta, Mo or W, the gap in r²SCAN is typically 0 to 15% below the measured edge of absorption, by our tests."], "structure": {"cell": {"a": 6.124, "c": 14.635}, "sites": [["Ba", "6c", 0, 0, 0.2525], ["Sr", "3a", 0, 0, 0], ["W", "3b", 0, 0, 0.5], ["O", "18f", 0.0443, 0.4613, 0.2426]], "relaxed_in": "r²SCAN", "starting_structure": "a calculated one from the Materials Project"}, "values": {"electronic_permittivity": 3.91, "refractive_index": 1.98, "principal_refractive_indices": [1.97, 1.98, 1.98], "birefringence": 0.01, "reflectance_below_the_gap": 0.108, "electronic_polarisability_Å3_per_formula_unit": 18.6, "electronic_permittivity_tensor": [[3.92, 0, 0], [0, 3.92, 0], [0, 0, 3.88]], "born_charges_e": [{"site": "Ba", "mean": 2.73, "tensor": [[2.77, 0.1, 0], [-0.1, 2.77, 0], [0, 0, 2.64]]}, {"site": "Sr", "mean": 3.05, "tensor": [[3.12, -0.25, 0], [0.25, 3.12, 0], [0, 0, 2.9]]}, {"site": "W", "mean": 7.16, "tensor": [[7.12, -0.24, 0], [0.24, 7.12, 0], [0, 0, 7.24]]}, {"site": "O", "mean": -2.61, "tensor": [[-2.62, -0.74, 0.83], [-0.84, -2.64, 0.8], [0.87, 0.82, -2.57]]}]}, "ground_state": {"method": "r²SCAN", "program": "dft", "energy_above_hull_meV_per_atom": 0, "magnetic_order": "none"}, "run_times": {"this_property": ["HSE06 single point (10 atoms, 16 k-points): 10 s on 16 vCPUs (AMD EPYC).", "HSE06 DFPT permittivity and Born charges with their ground state (10 atoms, 16 k-points, 32-point k-mesh for the field's response in a reduced basis, 2×2×2 k-mesh for the exact exchange in that response): 11 min on 16 vCPUs (AMD EPYC).", "Together these used 2.9 vCPU-hours."]}}